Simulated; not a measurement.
{"formula": "BaIr2Al3", "space_group": "Cmcm", "property": "relaxed structure and formation energy", "method": {"name": "r²SCAN", "program": "our DFT code", "known_error": "On alloys and other crystals with few anions or none in our tests, it missed measured formation enthalpies by 0.05 eV per atom and volumes by 1.5% on average. Its competing phases and elements may have used one too. Put on one zero, their energies agreed within 0.13 meV per atom in nine of ten, but about one magnetic run in fifty ended in another state."}, "notes": ["A learned potential took the relaxation's first steps, and DFT finished it. No distortion of lower symmetry was looked for, except any that an order of spins or orbitals brings, so the crystal may be unstable against one.", "The values with spin–orbit coupling rest on a further run, with no atom moved. All the others leave it out. In our tests on six compounds, our DFT code and VASP differed by 0.01 eV per atom on average in the coupling's effect on the formation energy.", "The hull is built from a list of measured and predicted phases of these elements, in the same method. Most of those were relaxed by a learned potential and then loosely by DFT, which in a few left the potential's cell as it was.", "In our tests the cohesive energies of 22 transition metals missed by 0.4 eV per atom on average, and a compound carries its elements' errors in proportion.", "The states at the Fermi level are averaged over about 0.1 eV.", "A label such as Al1 counts that element's sites, in the structure's order.", "The formation energy is relative to bcc Ba, fcc Ir and fcc Al.", "Our list of phases has no other structure of this formula, so none was compared."], "values": {"formation_energy_eV_per_atom": -0.801, "energy_above_hull_meV_per_atom": 2, "cohesive_energy_eV_per_atom": 5.31, "band_gap_eV": 0.0, "states_at_fermi_level_per_eV_per_atom": 0.45, "unenhanced_sommerfeld_coefficient_mJ_per_K2_per_mol_of_atoms": 1.05, "density_g_per_cm3": 8.46, "volume_Å3_per_atom": 19.71, "magnetic_order": "none", "formation_energy_with_spin_orbit_eV_per_atom": -0.785, "band_gap_with_spin_orbit_eV": 0.0, "states_at_fermi_level_with_spin_orbit_per_eV_per_atom": 0.47, "dimensions_of_bonding": 3, "is_polar": false, "nearest_neighbours_Å": {"Ir–Al": 2.5, "Ba–Al": 3.32}, "neighbours": {"Ba": "11 Al at 3.32 to 3.66 Å, 2 Ba at 3.58 Å and 8 Ir (4 at 3.72 and 4 at 3.82 Å)", "Ir": "6 Al (2 at 2.50, 2 at 2.55 and 2 at 2.56 Å), 2 Ir at 2.82 Å and 4 Ba (2 at 3.72 and 2 at 3.82 Å)", "Al1": "4 Ir at 2.55 Å, 4 Al (2 at 2.75 and 2 at 3.02 Å) and 3 Ba (1 at 3.32 and 2 at 3.59 Å)", "Al2": "4 Ir (2 at 2.50 and 2 at 2.56 Å), 3 Al (1 at 2.75 and 2 at 2.99 Å) and 4 Ba (1 at 3.34, 1 at 3.62 and 2 at 3.66 Å)"}, "lowest_mixture_of_other_formulas": [{"formula": "BaIrAl2", "space_group": "Cmcm", "share_of_atoms": 0.667, "formation_energy_eV_per_atom": -0.686, "structure_is_by_analogy": true}, {"formula": "IrAl", "space_group": "Pm-3m", "share_of_atoms": 0.333, "formation_energy_eV_per_atom": -1.037, "structure_is_from": "the Materials Project"}], "energy_above_that_mixture_meV_per_atom": 2}, "structure": {"cell": {"a": 10.842, "b": 7.743, "c": 5.636}, "sites": [["Ba", "4c", 0, 0.1421, 0.25], ["Ir", "8e", 0.3109, 0, 0], ["Al", "4c", 0, 0.5709, 0.25], ["Al", "8g", 0.2072, 0.7753, 0.25]], "relaxed_in": "r²SCAN", "before_relaxation": {"source": "a calculated one from the Alexandria database", "space_group": "Cmcm", "cell": {"a": 10.831, "b": 7.847, "c": 5.667}, "sites": [["Ba", "4c", 0, 0.1449, 0.25], ["Ir", "8e", 0.3094, 0, 0], ["Al", "4c", 0, 0.5683, 0.25], ["Al", "8g", 0.2061, 0.7754, 0.25]]}}, "notes_on_the_results": {"notes": ["The relaxed crystal is itself among the listed phases, one from Alexandria.", "No lower state came from starting with parallel or opposed spins."]}, "run_times": {"relaxation_and_ground_state": ["The learned potential PET-MAD, first guess at the structure, which DFT may not use (12 atoms): 13 s on 4 vCPUs (AMD EPYC).", "Our DFT code, r²SCAN single point, 8 runs (12 atoms): from 12 s (160 k-points, light settings) to 37 s (160 k-points, spin-polarised, light settings) on 4 vCPUs (AMD EPYC), summing to 3.0 min.", "Our DFT code, r²SCAN single point, 4 runs: from 12 s (12 atoms, 160 k-points, spin-polarised, light settings) to 20 s (24 atoms, 96 k-points, spin-polarised, light settings) on 16 vCPUs (AMD EPYC), summing to 58 s.", "Our DFT code, r²SCAN relaxation (12 atoms, 180 k-points, 6 steps): 9 s on 16 vCPUs (AMD EPYC).", "Our DFT code, r²SCAN single point with band energies (12 atoms, 192 k-points, bands at 172 k-points): 14 s on 16 vCPUs (AMD EPYC).", "Our DFT code, r²SCAN single point with density of states (12 atoms, 105 k-points, 840-point k-mesh for the density of states): 16 s on 16 vCPUs (AMD EPYC).", "Our DFT code, r²SCAN+SOC single point with density of states (12 atoms, 105 k-points, 840-point k-mesh for the density of states): 34 s on 16 vCPUs (AMD EPYC).", "Together these used 48 vCPU-minutes."]}}